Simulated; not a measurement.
{"series": "PtS₂ on one layer, antiparallel, on a common lattice", "what_changes": "the lower layer", "about": "These values are gathered from the members' own records, and the series may have further members that aren't given here. A pair of members is compared in the methods that have both. The methods disagree on it if two put it in opposite orders, each by more than any stated margin, and it's otherwise too close to tell if one is within that margin. Signs are counted likewise. A percentage is null where the mean size is within the margin. Agreement between methods doesn't show that they're right.", "quantities": [{"quantity": "the size of the change in the potential's step between the two hollow stackings, in mV", "methods_and_checks": ["Plane-wave PAW DFT in VASP, for free-standing layers with static nuclei, each in its method's own structure. Any values in HSE06 or the RPA are instead single points on the r²SCAN+rVV10 structures. Each layer's type of structure is assumed, and it may never have been made in that form. r²SCAN+rVV10's steps are 10% off measured ones in bilayers and 20% in thicker stacks, for BN and dichalcogenides. It puts MoS₂'s above those of WS₂, MoSe₂ and WSe₂, where the one study of all four puts it lowest. Barriers, binding energies and gaps weren't checked against measurements, and the one wall's width that was is 51% too large. "], "members": [{"member": "GaS", "r²SCAN+rVV10": 90.1, "LDA": 157.4, "HSE06-D3(BJ)": 79.0}, {"member": "H-MoTe₂", "r²SCAN+rVV10": 47.8, "LDA": 112.9, "HSE06-D3(BJ)": 50.2}, {"member": "HfS₂", "r²SCAN+rVV10": 118.2, "LDA": 191.0, "HSE06-D3(BJ)": 101.5}, {"member": "PtS₂", "r²SCAN+rVV10": 191.3, "LDA": 280.2, "HSE06-D3(BJ)": 183.7}], "agreement": {"margin": 1.0, "all methods": {"on_each_member's_sign": {"agree": 4, "disagree": 0}, "on_each_pair's_order": {"agree": 6, "disagree": 0}}, "LDA against r²SCAN+rVV10": {"on_each_member's_sign": {"agree": 4, "disagree": 0}, "on_each_pair's_order": {"agree": 6, "disagree": 0}, "mean_difference": 73.5, "mean_absolute_difference_as_percent_of_the_mean_size": 65.7, "mean_absolute_difference_in_changes_between_members_as_percent_of_their_mean_size": 16.8}, "HSE06-D3(BJ) against r²SCAN+rVV10": {"on_each_member's_sign": {"agree": 4, "disagree": 0}, "on_each_pair's_order": {"agree": 6, "disagree": 0}, "mean_difference": -8.25, "mean_absolute_difference_as_percent_of_the_mean_size": 8.4, "mean_absolute_difference_in_changes_between_members_as_percent_of_their_mean_size": 13.3}}}, {"quantity": "the barrier to sliding out of the lower hollow, in meV per cell"}, {"quantity": "the binding energy, in meV/Å²"}, {"quantity": "the spacing in the lower hollow, in Å", "methods_and_checks": ["Plane-wave PAW DFT in VASP, for free-standing layers with static nuclei, each in its method's own structure. Any values in HSE06 or the RPA are instead single points on the r²SCAN+rVV10 structures. Each layer's type of structure is assumed, and it may never have been made in that form. r²SCAN+rVV10's steps are 10% off measured ones in bilayers and 20% in thicker stacks, for BN and dichalcogenides. It puts MoS₂'s above those of WS₂, MoSe₂ and WSe₂, where the one study of all four puts it lowest. Barriers, binding energies and gaps weren't checked against measurements, and the one wall's width that was is 51% too large. "], "members": [{"member": "GaS", "r²SCAN+rVV10": 3.041, "LDA": 2.727}, {"member": "H-MoTe₂", "r²SCAN+rVV10": 3.262, "LDA": 3.035}, {"member": "HfS₂", "r²SCAN+rVV10": 3.024, "LDA": 2.815}, {"member": "PtS₂", "r²SCAN+rVV10": 2.922, "LDA": 2.634}], "agreement": {"margin": 0.005, "all methods": {"on_each_member's_sign": {"agree": 4, "disagree": 0}, "on_each_pair's_order": {"agree": 5, "disagree": 1}}, "LDA against r²SCAN+rVV10": {"on_each_member's_sign": {"agree": 4, "disagree": 0}, "on_each_pair's_order": {"agree": 5, "disagree": 1}, "mean_difference": -0.26, "mean_absolute_difference_as_percent_of_the_mean_size": 8.5, "mean_absolute_difference_in_changes_between_members_as_percent_of_their_mean_size": 36.3}}}, {"quantity": "the gap in the hollow that is lower in r²SCAN+rVV10, in eV", "methods_and_checks": ["Plane-wave PAW DFT in VASP, for free-standing layers with static nuclei, each in its method's own structure. Any values in HSE06 or the RPA are instead single points on the r²SCAN+rVV10 structures. Each layer's type of structure is assumed, and it may never have been made in that form. r²SCAN+rVV10's steps are 10% off measured ones in bilayers and 20% in thicker stacks, for BN and dichalcogenides. It puts MoS₂'s above those of WS₂, MoSe₂ and WSe₂, where the one study of all four puts it lowest. Barriers, binding energies and gaps weren't checked against measurements, and the one wall's width that was is 51% too large. "], "members": [{"member": "GaS", "r²SCAN+rVV10": 1.658, "LDA": 1.346, "HSE06": 2.221}, {"member": "H-MoTe₂", "r²SCAN+rVV10": 0.669, "LDA": 0.711, "HSE06": 1.009}, {"member": "HfS₂", "r²SCAN+rVV10": 1.282, "LDA": 0.759, "HSE06": 1.805}, {"member": "PtS₂", "r²SCAN+rVV10": 1.356, "LDA": 0.916, "HSE06": 1.944}], "agreement": {"margin": 0.02, "all methods": {"on_each_member's_sign": {"agree": 4, "disagree": 0}, "on_each_pair's_order": {"agree": 6, "disagree": 0}}, "LDA against r²SCAN+rVV10": {"on_each_member's_sign": {"agree": 4, "disagree": 0}, "on_each_pair's_order": {"agree": 6, "disagree": 0}, "mean_difference": -0.308, "mean_absolute_difference_as_percent_of_the_mean_size": 26.5, "mean_absolute_difference_in_changes_between_members_as_percent_of_their_mean_size": 59.9}, "HSE06 against r²SCAN+rVV10": {"on_each_member's_sign": {"agree": 4, "disagree": 0}, "on_each_pair's_order": {"agree": 6, "disagree": 0}, "mean_difference": 0.503, "mean_absolute_difference_as_percent_of_the_mean_size": 40.6, "mean_absolute_difference_in_changes_between_members_as_percent_of_their_mean_size": 25.8}}}]}